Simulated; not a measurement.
{"formula": "AgCuMgF6", "space_group": "C2/c", "property": "magnetic ground state among collinear orders", "method": {"name": "r²SCAN+U (U = 3 eV on Cu)", "program": "dft", "known_error": "It can choose the wrong order, or give one to a crystal that really has none, and on three antiferromagnets of divalent Cu in our tests, r²SCAN with a U made the strongest coupling 1.3 to 1.9 times the measured one. Its competing phases and elements may have used one too. Put on one zero, their energies agreed within 0.13 meV per atom in nine of ten, but about one magnetic run in fifty ended in another state."}, "notes": ["The moments are spins alone, and a site's is that within a sphere whose radius is about 0.4 of its atom's shortest bond.", "A label such as F3 counts that element's sites, in the structure's order.", "Where Cu is beyond divalent, the gap and the moments can be false: r²SCAN with a U gave both to LaCuO₃, whose films are paramagnetic metals (Wang et al., arXiv:2504.07369, 2025).", "With a U, an order of the d orbitals can distort a crystal far more than it really does."], "caution": "Some of these results are doubtful; see the notes after them.", "structure": {"cell": {"a": 5.374, "b": 8.861, "c": 9.452, "beta": 93.55}, "sites": [["Ag", "4a", 0, 0, 0], ["Cu", "4e", 0, 0.3457, 0.25], ["Mg", "4e", 0, 0.6839, 0.25], ["F", "8f", 0.1476, 0.4896, 0.8618], ["F", "8f", 0.161, 0.159, 0.8737], ["F", "8f", 0.1915, 0.1964, 0.352]], "relaxed_in": "r²SCAN+U (U = 3 eV on Cu)", "starting_structure": "a calculated one from the Alexandria database"}, "values": {"magnetic_order": "antiferromagnetic", "kind_of_order_is_decided_in_this_method": true, "net_moment_μB_per_formula_unit": 0.0, "site_moments_μB": {"Ag": [0.56, -0.56], "Cu": [0.82, -0.82], "F3": [0.06, -0.06], "F2": [0.1, -0.1]}, "list_of_orders": [{"order": "the ground state's order (spins opposed in all of the Ag–Cu pairs at 3.73 Å, half at 3.87 Å, none at 3.93 Å and half of the Ag–Ag pairs at 5.18 Å)", "energy_meV_per_magnetic_atom": -6.8}, {"order": "spins opposed in none of the Ag–Cu pairs at 3.73 Å, all at 3.87 Å, none at 3.93 Å and all of the Ag–Ag pairs at 5.18 Å", "energy_meV_per_magnetic_atom": -0.2}, {"order": "parallel spins", "energy_meV_per_magnetic_atom": 0}, {"order": "Ag opposed to Cu (spins opposed in all of the Ag–Cu pairs at 3.73 Å, all at 3.87 Å, all at 3.93 Å and none of the Ag–Ag pairs at 5.18 Å)", "energy_meV_per_magnetic_atom": 5.4}]}, "ground_state": {"method": "r²SCAN+U", "program": "dft", "energy_above_hull_meV_per_atom": 38}, "notes_on_the_results": {"notes": ["By their coarse meshes of k-points, the list's energies can be several meV off.", "The crystal's relaxation began in space group P-31c with 18 atoms in the primitive cell, and didn't keep that symmetry.", "Spins are opposed in all of the Ag–Cu pairs at 3.73 Å and in half at 3.87 Å.", "This is the lowest state found from 13 collinear starts. The list's distances and energies, per Ag or Cu atom, are from rougher runs with fewer k-points, on the structure relaxed from parallel spins. With the full k-points, and relaxed only where that promised a gain, this state lies 6.8 meV per Ag or Cu atom below parallel spins. Relaxing this order promised next to no gain, so its structure is the one to which the parallel start relaxed. The list leaves out further states, from +1.4 up.", "The electrons with a U may settle in several states, and this is the lowest that a search found in this cell. The orbitals with a U have less symmetry than the starting structure, and the atoms were free to follow. A run that starts from free atoms' orbitals, with high parallel spins, ends instead in a metal. That lies 4 meV per atom above the lowest state that a search of the orbitals finds, with both on a starting guess that a learned potential had relaxed and DFT hadn't.", "The crystal has moments on Ag, which has no U, and in our tests on such compounds the gap in r²SCAN+U was typically a third of HSE06's."]}}